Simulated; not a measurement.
{"formula": "C13H8AuN3S2", "space_group": "C2", "property": "effective masses", "method": {"name": "r²SCAN+rVV10 without spin–orbit coupling or phonons, as the bare bands' conductivity masses, averaged over each edge's carriers at 300 K", "program": "The DFT code and BoltzTraP2 26.3.1"}, "notes": ["A carrier's mass is the harmonic mean over directions.", "The distance to the next band is the least at one k-point, among the states within 0.1 eV of the edge.", "Spin–orbit coupling on its heavy atoms can change the masses markedly.", "Values are capped at 50 mₑ. A heavier mass is only rough, and the interpolation's noise can make it far too light.", "Coordinates of k are in the reciprocal axes of the conventional cell.", "The remaining notes are on the crystal's structure and ground state.", "In a crystal of molecules, the gap in r²SCAN+rVV10 was typically 35 to 45% narrower than by G₀W₀ in our tests."], "structure": {"cell": {"a": 25.429, "b": 5.791, "c": 9.162, "beta": 108.36}, "sites": [["Au", "4c", 0.1277, -0.0055, 0.1692], ["C", "4c", 0.0486, 0.1774, 0.6937], ["C", "4c", 0.0625, 0.1666, 0.8521], ["C", "4c", 0.0607, 0.4454, 0.2178], ["C", "4c", 0.0695, 1.0107, 0.6178], ["C", "4c", 0.1031, 0.8366, 0.7011], ["C", "4c", 0.1164, 0.8342, 0.8606], ["C", "4c", 0.1532, 0.6716, 0.9644], ["C", "4c", 0.1697, 0.2357, 0.4935], ["C", "4c", 0.1678, 0.7184, 0.1232], ["C", "4c", 0.1747, 0.4767, 0.9136], ["C", "4c", 0.2044, 0.5742, 0.2278], ["C", "4c", 0.2106, 0.3313, 0.019], ["C", "4c", 0.2258, 0.3802, 0.1756], ["N", "4c", 0.0808, 0.2727, 0.1933], ["N", "4c", 0.0957, 1.0002, 0.9317], ["N", "4c", 0.1681, 0.4153, 0.5493], ["H", "4c", 0.0225, 0.3182, 0.6343], ["H", "4c", 0.0481, 0.2928, 0.9178], ["H", "4c", 0.0601, 1.0153, 0.494], ["H", "4c", 0.12, 0.7063, 0.6434], ["H", "4c", 0.1638, 0.44, 0.7916], ["H", "4c", 0.2163, 0.606, 0.3504], ["H", "4c", 0.2269, 0.1797, 0.9789], ["H", "4c", 0.2541, 0.2664, 0.2582], ["S", "4c", 0.0308, 0.6777, 0.2463], ["S", "4c", 0.1758, 0.971, 0.4301]], "relaxed_in": "r²SCAN+rVV10", "starting_structure": "a measured one from the Crystallography Open Database"}, "values": {"electron_mass_mₑ": 10, "electron_masses_by_direction_mₑ": {"at 8° from the normal to the ab plane": 5.9, "along b": 9.9, "at 8° from a": 45}, "electron_density_of_states_mass_mₑ": 11, "effective_density_of_conduction_states_at_300_K_per_cm3": 8.7e+20, "conduction_bottom_at": "zone-boundary point k = (1, 0, 0)", "distance_to_the_next_conduction_band_eV": 0.0, "hole_mass_mₑ": 4.6, "hole_masses_by_direction_mₑ": {"along b": 1.6, "along c": "over 50", "normal to the bc plane": "over 50"}, "hole_density_of_states_mass_mₑ": 7.3, "effective_density_of_valence_states_at_300_K_per_cm3": 5e+20, "valence_top_at": "zone-boundary point k = (0.5, 0.5, 0)", "distance_to_the_next_valence_band_eV": 0.01}, "ground_state": {"method": "r²SCAN+rVV10", "program": "dft", "energy_above_hull_meV_per_atom": 286, "magnetic_order": "none"}, "notes_on_the_results": {"notes": ["Holes, whose edge lies at the zone-boundary point k = (0.5, 0.5, 0): 1.58 mₑ along b, 66 along c and 450 normal to the bc plane, with a harmonic mean of 4.60. Their density-of-states mass, with all bands and valleys, is 7.32 mₑ. At the edge's own wavevector, the next band lies 0.05 eV lower. Among the states within 0.1 eV of the edge, that vertical distance falls to about 0.01 eV.", "The remaining notes are on the crystal's structure and ground state.", "Its volume ends 6% smaller than in the measured structure from which it began. The calculation leaves out thermal and zero-point expansion."], "on_the_method": {"known_error": "We have no test on crystals of molecules or on bands as narrow as its electrons' and holes', whose masses depend strongly on the functional, and whose real carriers often hop as small polarons."}}, "run_times": {"this_property": ["r²SCAN+rVV10 single point with band energies, 6 runs (54 atoms, 15 k-points): from 11 s (bands at 1 k-point) to 2.4 min (bands at 320 k-points) on 16 vCPUs (Intel Xeon), summing to 8.1 min.", "BoltzTraP2, band interpolation and Boltzmann transport (54 atoms, 8 bands, 467 irreducible k-points): 6 s on 4 vCPUs (AMD EPYC).", "Together these used 2.2 vCPU-hours."]}}